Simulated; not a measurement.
{"formula": "Tl2CeCu2S4", "space_group": "C2/m", "property": "spin–orbit splittings at the band edges", "method": {"name": "r²SCAN with spin–orbit coupling", "program": "dft", "known_error": "In our tests on 11 semiconductors with no atom heavier than tellurium, r²SCAN's split-off energies were typically 5% under the measured ones (in Carrier and Wei, arXiv:cond-mat/0403409), while its gaps are usually too narrow, and its spin splittings have had only one test against measurement (Sakano et al., arXiv:1205.3005)."}, "notes": ["The bands, and so the gap, were made self-consistent with spin–orbit coupling, with no atom moved.", "The crystal has an inversion, which with time reversal keeps every level twofold, so no band's spins are split.", "Coordinates of k are in the reciprocal axes of the conventional cell.", "The remaining notes are on the crystal's structure and ground state.", "r²SCAN leaves the 4f electron of trivalent Ce at the Fermi level, which can make an insulator a metal. A partly filled 4f shell has several states in r²SCAN, and a calculation can end in one that is up to 0.1 eV per atom above the lowest.", "r²SCAN puts Cu's and Ag's filled d levels too high, so such a compound's gap is typically 0.6 to 1.1 eV too narrow, and can close.", "With spin–orbit coupling a gap in r²SCAN is usually too narrow, so it needn't be nearer the real one than the gap without."], "caution": "The crystal's structure or ground state is in some doubt; see the notes after the results.", "values": {"r²SCAN_gap_without_the_coupling_eV": 0.43, "r²SCAN_gap_with_the_coupling_eV": 0.3, "valence_top_at": "Γ", "conduction_bottom_at": "near k = (0.06, 0.5, −0.03)", "valence_spin_splitting_meV": 0, "valence_spin_splitting_coefficient_α_eV_Å": 0, "conduction_spin_splitting_meV": 0, "conduction_spin_splitting_coefficient_α_eV_Å": 0}, "structure": {"cell": {"a": 14.388, "b": 3.964, "c": 7.675, "beta": 109.4}, "sites": [["Tl", "4i", 0.1403, 0, 0.5734], ["Ce", "2a", 0, 0, 0], ["Cu", "4i", 0.3186, 0, 0.0128], ["S", "4i", 0.2003, 0, 0.1669], ["S", "4i", 0.4746, 0, 0.2288]], "relaxed_in": "r²SCAN", "starting_structure": "a calculated one from the Alexandria database"}, "ground_state": {"method": "r²SCAN", "program": "dft", "energy_above_hull_meV_per_atom": 0, "magnetic_order": "none"}, "notes_on_the_results": {"notes": ["Without the coupling, neither edge is a threefold level that lies clear of the other bands, so no split-off energy is given.", "The remaining notes are on the crystal's structure and ground state.", "Its Ce comes out tetravalent, with no moment, which is doubtful in a compound without N, O, F or Cl: in our tests Ce was trivalent in all 30 such compounds that had a gap and a measured structure, though most of their formulas ask for that. So the real crystal, if it exists, may have moments on Ce, and then a narrower gap or none, whatever the method's usual error."]}, "run_times": {"this_property": ["r²SCAN+SOC single point with band energies (9 atoms, 80 k-points, with a search for the band edges over many further k-points): 15 s on 16 vCPUs (Intel Xeon)."]}}